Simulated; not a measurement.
{"material": "rutile TiO₂ with 4 Y for Ti and 2 O vacancies in 8 formula units, in the lowest arrangement found, stress-free", "wanted": "its permittivity, soft modes and gap, as a capacitor's dielectric", "series": ["rutile TiO₂ with 4 M for Ti and 2 O vacancies in 8 formula units, in the lowest arrangement found, stress-free: M changes", "rutile TiO₂ with n times 2 Y for Ti and 1 O vacancy, in the lowest arrangement found, stress-free: the share changes"], "method": "Plane-wave PAW DFT in VASP 6.6.1 (a patched build, r10 and r13), at 0 K and without spin, in a neutral periodic cell, Ti₄Y₄O₁₄. It has a cutoff of 600 eV, mostly the GW potentials, a correction for Pulay stress, and 16 k-points, moved a quarter of a step off Γ. The learned potential PET-MAD relaxed all 228 distinct arrangements of the added and missing atoms. It then searched for distortions from 222 shaken starts, and PBEsol relaxed its lowest 2 minima and went on from the lowest. The arrangements had two searches, of which the second and longer favoured symmetric ones, and replaced the first only if PBEsol put it 3 meV per formula unit lower. As the cell repeats, its added Y atoms form an endless network of sites under 4.7 Å apart. Each functional relaxed the atoms and the lattice itself, and went on downhill wherever a vibration at Γ was unstable, alone or with a strain, whose stiffness was taken from the learned potential. So only distortions with this cell's period were tried. Force constants are by central differences: along all 63 directions in PBEsol. Optical permittivities and Born charges are by perturbation theory, which VASP doesn't have for meta-GGAs. So each permittivity that is labelled r²SCAN+rVV10 has that functional's structure and forces, but PBEsol's optical part and Born charges on that structure. For fields of 1 MV/cm, the atoms are relaxed at fixed strain under the field's forces on their zero-field Born charges, with the symmetry that the field leaves. Gaps are on a finer mesh through Γ. A hybrid's is for the r²SCAN+rVV10 structure, as PBEsol's gap there plus the hybrid's change from it on a coarse mesh. The dielectric-dependent hybrid is PBE0 with its share of exact exchange set to 1 over PBEsol's mean optical permittivity there.", "definitions": "Permittivities are relative and at fixed strain, for one domain with classical ions at 0 K, and have no part from moving walls, hopping defects or carriers. a, b and c are the conventional axes of the ideal rutile structure, as this cell deforms them. Where it shears them, values along a, b and c are along the three perpendicular directions that lie nearest to them. A mean is a third of the trace. A numerical range is for every force constant being 0.1 eV/Å² stiffer or softer, and a permittivity is given as over a value where a direction that carries a dipole is too flat to resolve. The permittivity between two fields is the change in electric displacement over the change in field, each applied to the relaxed cell. An axis's soft mode is the lowest transverse vibration that gives at least a tenth of the ions' permittivity along it, or else the one that gives most. Where several give about a tenth, a slight change in the forces can change which that is. A negative frequency is an imaginary one. A polar distortion is one that allows a polarisation which the ions on their ideal sites wouldn't, and may be only a dopant's off-centring. Shifts are from the nearest ideal sites, less the anions' mean shift. Their polarisation has no part from the electrons, and includes that of the atoms that move around a dopant or vacancy, which isn't ferroelectricity. Space groups hold within 0.012 Å, and coordinations are Hoppe's effective ones. A cell's framework is the bonds of the cations on Ti's sites, up to 1.3 times each one's mean length. The cell counts as its phase while it keeps most of the ideal framework's bonds, gains few others, and keeps roughly its shape, so it may be tilted, distorted, or rebuilt around a dopant.", "known_errors": ["Against measurements, where the first method is judged by marks that were set beforehand. In these checks alone, a cell with any polar distortion counts as having a 1/ε of 0, since none of the measured crystals is ferroelectric.", "1/ε of rutile, anatase, SnO₂ and GeO₂ at room temperature, in r²SCAN+rVV10, PBEsol and the LDA: 7 values are off by a mean 27%, 31% and 21%, or with signs −23%, −31% and −19% (mark 20%). That misses.", "1/ε of rutile, titanates and BaZrO₃ under 50 K, in r²SCAN+rVV10, PBEsol and the LDA: 6 values are off by a mean 32%, 49% and 31%, or with signs −27%, −49% and −2.7% (mark 20%). That misses.", "1/ε between undoped oxides or their axes, in r²SCAN+rVV10, PBEsol and the LDA: 20 changes are off by 23%, 24% and 26% of their mean size (mark 50%); the sign is right in 20, 20 and 20 of 20 (mark 80%). That passes. Scored again afterwards, with each polar cell's own permittivity: 20 changes are off by 24%, 26% and 26% of their mean size; the sign is right in 20, 19 and 20 of 20.", "1/ε with doping or alloying, in rutile, perovskites and MgO, where Al in rutile has only a sign, in r²SCAN+rVV10, PBEsol and the LDA: 7 changes are off by 132%, 122% and 136% of their mean size (mark 50%); the sign is right in 8, 5 and 7 of 10 (mark 80%). That misses. Scored again afterwards, with each polar cell's own permittivity: 7 changes are off by 62%, 72% and 63% of their mean size; the sign is right in 8, 6 and 7 of 10.", "SrTiO₃'s permittivity between ±1 MV/cm at room temperature, from a fit that is probably extrapolated, and which of two directions in rutile a field lowers more, in r²SCAN+rVV10, PBEsol and the LDA: 1 value is off by 39%, 54% and 17%, or with signs 39%, 54% and 17% (mark 30%); the sign is right in 1, 1 and 1 of 1 (mark 100%). That misses.", "Undoped oxides' soft modes at room temperature, in r²SCAN+rVV10, PBEsol and the LDA: 11 values are off by a mean 17%, 27% and 15%, or with signs −14%, −27% and −9% (mark 15%). That misses.", "Undoped oxides' lattice constants at room temperature, in r²SCAN+rVV10, PBEsol and the LDA: 12 values are off by a mean 0.2%, 0.3% and 1.2%, or with signs −0.2%, −0.3% and −1.2% (mark 0.5%). That passes.", "Undoped oxides' optical permittivity, which for the first method is PBEsol's on its structure, in r²SCAN+rVV10, PBEsol and the LDA: 7 values are off by a mean 15%, 16% and 15%, or with signs 15%, 16% and 15% (mark 10%). That misses.", "Undoped oxides' gaps, mostly optical ones, in HSE06, the dielectric-dependent hybrid, r²SCAN+rVV10, PBEsol and the LDA: 18 values are off by a mean 8%, 6%, 29%, 42% and 40%, or with signs −2.6%, 3.0%, −29%, −42% and −40% (mark 10%); 11 changes are off by 38%, 20%, 38%, 48% and 43% of their mean size (mark 50%); the sign is right in 10, 11, 10, 9 and 10 of 11 (mark 80%). That passes.", "Undoped rutile TiO₂ is much too soft here. Its permittivity in r²SCAN+rVV10 is about 270 along a and 440 along c, against a measured 90 and 167 at room temperature, and 115 and 251 at 4 K (Samara and Peercy). So it probably turns polar too readily with strain or dopants. In PBEsol even the stress-free crystal distorts, by its vibration at (½, ½, ¼), which the real one doesn't.", "A ferroelectric cell's permittivity is that of one frozen domain. So a dopant or strain that makes it more polar can lower it here, and yet raise it at room temperature, by bringing the Curie point nearer. No such permittivity has a check against measurements.", "A finer k-mesh moved a soft mode's force constant by up to 0.1 eV/Å² in rutile, anatase and SrTiO₃, which is about 3% of a permittivity of 100, and 30% of one of 1,000. Equivalent axes can differ by as much. Four cases were repeated whole on finer meshes, which moved their gaps by under 1%.", "In the first 63 repeats in Quantum ESPRESSO, with other potentials, PBEsol's 1/ε differed by a median 3%. Soft crystals differed more: KTaO₃'s permittivity was about 330 here and 2,500 there, and BaO's 109 and 75.", "A doped cell is one arrangement, and not an average over them. So the arrangement, and the cell's shape, can decide the sign of a change, and of a trend with the share.", "The learned potential slightly favours polar forms. Of the first 135 cells that were searched again from another seed, two ended lower, by 1 and 4 meV per formula unit. "], "doubts": ["Some of these results are doubtful; see the notes after them."], "static_permittivity_along_a_b_c": {"PBEsol": [17.3, 14.6, 19.8]}, "mean_static_permittivity": {"PBEsol": 17.3}, "principal_static_permittivities": {"PBEsol": [12.3, 19.3, 20.2]}, "optical_permittivity_along_a_b_c": {"PBEsol": [4.49, 4.36, 4.56]}, "along c (the most polarisable axis in PBEsol)": {"static_permittivity's_numerical_range": {"PBEsol": [19.4, 20.4]}, "permittivity_between_fields_of_±1_MV_per_cm": {"PBEsol": 19.8}, "polarisation_gained_in_each_field_uC_per_cm2": {"PBEsol": [1.67, 1.67]}, "energy_stored_in_each_field_J_per_cm3": {"PBEsol": [0.83, 0.83]}}, "soft_mode_along_a_b_c_per_cm": {"PBEsol": [228, 215, 246]}, "its_share_of_the_ions'_permittivity": {"PBEsol": [0.14, 0.09, 0.11]}, "the_cell's_lowest_and_highest_optical_vibration_per_cm": {"PBEsol": [81, 795]}, "gap_eV": {"PBEsol": 3.15}, "no_value": {"r²SCAN+rVV10": "In r²SCAN+rVV10 it relaxed into another structure. Its framework lost 2 of its 42 bonds and gained 9, and its cell stretched 55% more one way than another.", "LDA": "In the LDA it relaxed into another structure. Its framework lost 1 of its 42 bonds and gained 9, and its cell stretched 50% more one way than another.", "HSE06": "In r²SCAN+rVV10 it relaxed into another structure. Its framework lost 2 of its 42 bonds and gained 9, and its cell stretched 55% more one way than another.", "dielectric-dependent hybrid": "In r²SCAN+rVV10 it relaxed into another structure. Its framework lost 2 of its 42 bonds and gained 9, and its cell stretched 55% more one way than another."}, "space_group": {"PBEsol": "P1, with a polar distortion"}, "a_b_c_A": {"PBEsol": [4.984, 4.479, 3.408]}, "angles_deg": {"PBEsol": [91.1, 90.0, 100.5]}, "volume_per_formula_unit_A3": {"PBEsol": 37.39}, "mean_polar_shift_of_Ti_along_a_b_c_A": {"PBEsol": [0.268, -0.115, -0.035]}, "polarisation_of_the_ions'_shifts_by_formal_charges_uC_per_cm2": {"PBEsol": 29.9}, "what_explains_them_in_PBEsol": {"by_element": {"Y": {"mean_bond_A": 2.271, "shortest_bond_A": 2.194, "coordination": 6.4, "largest_shift_A": 0.45, "mean_PBEsol_born_charge_along_a_b_c_e": [3.75, 3.75, 4.38]}, "Ti": {"mean_bond_A": 1.891, "shortest_bond_A": 1.757, "coordination": 4.6, "largest_shift_A": 0.79, "mean_PBEsol_born_charge_along_a_b_c_e": [4.59, 4.28, 4.29]}, "O": {"largest_shift_A": 1.04, "mean_PBEsol_born_charge_along_a_b_c_e": [-2.38, -2.29, -2.48]}}, "framework's_bonds": {"ideal": 42, "lost": 0, "new": 5}, "cations_on_the_sites_beside_each_anion_vacancy": ["Ti Ti Ti", "Ti Ti Y"], "valence_edge": {"over_the_mean_potential_at_the_oxygen_cores_eV": 118.37, "elements'_shares": {"O": 0.9, "Y": 0.07}}, "conduction_edge": {"over_the_mean_potential_at_the_oxygen_cores_eV": 121.52, "elements'_shares": {"Ti": 0.86, "O": 0.1, "Y": 0.05}}}, "changes": {"from": "rutile TiO₂, stress-free", "1000 over the mean static permittivity": {"PBEsol": 55.8, "methods_agree_on_the_sign": "only one method"}, "the permittivity between fields of ±1 MV/cm along the most polarisable axis": {"PBEsol": -395.2, "methods_agree_on_the_sign": "only one method"}, "the gap, in eV": {"PBEsol": 1.28, "methods_agree_on_the_sign": "only one method"}}, "PBEsol_structure": {"cell_A": [[4.533, 4.026, -0.048], [5.398, -4.89, 0.042], [-4.962, 0.489, -6.813]], "fractional_positions": {"Y": "0.3223 0.9014 0.7548; 0.0602 0.6454 0.2346; 0.2681 0.2754 0.5047; 0.6748 0.0657 0.2457", "Ti": "0.9752 0.3097 0.7719; 0.0220 0.0698 0.0496; 0.7113 0.8482 0.4995; 0.4849 0.5160 0.9476", "O": "0.3098 0.2268 0.7611; 0.4118 0.5902 0.7644; 0.9914 0.7143 0.4959; 0.4568 0.7402 0.4924; 0.1455 0.3300 0.2424; 0.0436 0.9781 0.2464; 0.1982 0.5353 0.9978; 0.9576 0.0503 0.7782; 0.6015 0.1007 0.5040; 0.9242 0.3314 0.5525; 0.3020 0.9558 0.0295; 0.6929 0.0392 0.9780; 0.6622 0.7436 0.2144; 0.7835 0.4227 0.9347"}}, "notes_on_the_results": {"doubts": ["From some starts the learned potential relaxed the rutile cell into another structure, which it put about 301 meV per formula unit lower, so that cell is probably only metastable."]}, "run_times": ["a search with the learned potential PET-MAD, 4 runs (22 atoms): 346 to 438 s each on 16 vCPUs (AMD EPYC).", "a search with the learned potential PET-MAD, 4 runs (22 atoms): 370 to 608 s each on 32 vCPUs (AMD EPYC, Intel Xeon).", "PBEsol relaxation in VASP, 20 runs (22 atoms): 78 to 1,058 s each on 16 vCPUs (AMD EPYC, Intel Xeon).", "PBEsol forces on displaced atoms in VASP, 13 runs (22 atoms): 627 to 1,659 s each on 16 vCPUs (AMD EPYC, Intel Xeon).", "r²SCAN+rVV10 relaxation in VASP, 18 runs (22 atoms): 498 to 1,380 s each on 16 vCPUs (AMD EPYC, Intel Xeon).", "LDA relaxation in VASP, 7 runs (22 atoms): 90 to 1,242 s each on 16 vCPUs (AMD EPYC, Intel Xeon).", "PBEsol permittivity and Born charges by perturbation theory in VASP, 3 runs (22 atoms): 653 to 1,991 s each on 16 vCPUs (AMD EPYC, Intel Xeon).", "PBEsol relaxation under constant forces in VASP, 2 runs (22 atoms): 275 to 295 s each on 16 vCPUs (AMD EPYC).", "PBEsol levels on a fine mesh in VASP, 4 runs (22 atoms): 299 to 386 s each on 16 vCPUs (AMD EPYC).", "a relaxation with the learned potential PET-MAD, 4 runs (22 atoms): 33 to 38 s each on 8 vCPUs (Intel Xeon).", "r²SCAN+rVV10 forces on displaced atoms in VASP, 5 runs (22 atoms): 566 to 1,068 s each on 16 vCPUs (AMD EPYC, Intel Xeon).", "LDA forces on displaced atoms in VASP, 2 runs (22 atoms): 220 to 595 s each on 16 vCPUs (AMD EPYC).", "HSE06 single point in VASP, 3 runs (22 atoms): 487 to 801 s each on 32 vCPUs (AMD EPYC, Intel Xeon)."]}